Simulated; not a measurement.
{"material": "amorphous SiO₂/largely crystalline HfO₂ with an oxide layer of 75% Ge and 25% Ta", "family": "dipole layers between amorphous silica and largely crystalline hafnia", "design": {"dopant": "Ta", "codopant": "Ge", "share": 75}, "added_cations_1e14_per_cm2": {"Ge": 5.44, "Ta": 1.81}, "method": "Learned potentials made this structure. NEP89 quenched the two films, and PET-MAD relaxed them, and then, with every mass set to 25 u, melted the middle of the stack at 5000 K, held it at 3200 K for 4.5 ps, cooled it to 1400 K in 9 ps and then to 100 K, and relaxed it. r²SCAN at 500 eV (PAW, Γ point, dipole correction) then relaxed it for up to 12 steps, towards 0.12 eV/Å. Atoms tagged 0 stayed where the potentials put them, and those tagged 2 moved as one body. The undoped stacks' and crystalline oxides' values were calculated beforehand in the DFT code, with the same PAW files. A threshold shift is the vacuum step of a blank, which is the same stack with a layer of HfO₂, less this stack's.", "check_against_measurements": "This method missed its check: for six elements, differences between mean shifts were 0.32 V off, where 0.25 was allowed and predicting no change gives 0.44. That supports a large change's direction, and not its size. The other quantities are unchecked. No measured shift was compared for Ge.", "limits": "There is no silicon channel, gate metal or fixed charge, and the layer was put at the interface by hand. The potentials have no explicit long-range electrostatics. PET-MAD's energies favour large dipoles more than r²SCAN's do, so it probably exaggerates differences between layers. The slab's free faces can set its gap. The melt's height is fixed by an assumed volume for each oxide, which the added thickness mostly repeats.", "note": "This is one small glass. Its step scatters from glass to glass by 0.6 to 1.2 V, depending on the layer, so only the mean of many is a prediction. A state's shares are as the DFT code divides it among the atoms, and another division would give other shares.", "zero_of_the_shifts": "The blank only adds HfO₂ to HfO₂, which should shift nothing, yet its vacuum step lies 0.26 ± 0.05 V from that of the stack with no layer, for an unknown cause. So the zero of these shifts is unsure by about that much, and those from the blank were mostly more negative than the measured ones. This layer's mean shift is negative from the blank and positive from the stack with no layer, so the calculation doesn't show which way it moves a threshold.", "threshold_shift_of_all_cells_V": {"mean": -0.209, "standard_error": 0.072, "cells": 126, "mean_from_the_stack_with_no_layer": 0.06}, "r2SCAN": {"vacuum_step_hafnia_less_silica_eV": -1.146, "slab_gap_eV": 3.719, "highest_filled_state_shares": {"O": 0.96, "Si": 0.0, "Hf": 0.04, "Ge": 0.0, "Ta": 0.0}, "lowest_empty_state_shares": {"O": 0.49, "Si": 0.0, "Hf": 0.29, "Ge": 0.22, "Ta": 0.0}, "threshold_shift_V": -0.12, "largest_force_left_eV_per_angstrom": 0.119, "dopants": {"Ge": {"effective_coordination_number": 3.97, "oxygen_bond_angstrom": 1.754, "share_of_its_oxygens_on_Si": 0.13, "share_of_its_oxygens_on_Hf": 0.65}, "Ta": {"effective_coordination_number": 5.2, "oxygen_bond_angstrom": 1.969, "share_of_its_oxygens_on_Si": 0.4, "share_of_its_oxygens_on_Hf": 0.2}}, "Si_O_Si_bridges": 44, "oxygens_on_one_Si": 8, "O_O_bonds": 0}, "structure_from_the_learned_potentials": {"cell_angstrom": [10.5, 10.5, 29.0], "elements": "O O Si O O O O O O Si Si O Si Si Si O O O Si O O O Si O O O Si Si O O Si O O O Si O Si O O Si O O O O O Si O Si O Si Si O O Si Si Si O O O O O Si O O O O Si Si O O O O Hf O O Hf Hf O O Hf O O O Hf O O O O O O O O O Hf O O O Hf Hf O O Hf O Hf O O Hf O Hf O Hf O O O Hf O Hf Hf O O O O O Hf Hf O Hf Hf Hf Hf O O O O O O Hf O O O O Hf O O Ge Ge O Ge O O O O O Ta O Ta O Ge O O Ge Ge O O O O O O O", "tags": "0111101110000010111110111110000101101110001000100110001101101110110101012112212111112221121122221122211112222121211112222211211211111122112222221111111111111111111111111", "positions_angstrom": [[4.499, 5.243, 7.903], [1.815, 2.769, 9.757], [6.924, 5.423, 11.441], [6.439, 6.964, 11.795], [3.962, 8.332, 11.937], [5.368, 9.921, 7.733], [6.766, 4.574, 12.774], [9.82, 0.647, 10.845], [8.47, 5.511, 10.975], [0.792, 3.009, 8.554], [7.914, 2.068, 6.28], [8.447, 5.785, 8.413], [2.76, 0.124, 5.539], [0.438, 2.083, 5.769], [9.34, 2.223, 10.7], [2.792, 8.955, 5.126], [1.87, 6.534, 11.573], [10.43, 6.955, 9.987], [0.623, 7.503, 11.366], [7.772, 2.382, 11.104], [8.187, 0.585, 14.038], [0.823, 3.657, 5.384], [4.525, 8.597, 10.455], [5.913, 1.278, 9.741], [8.025, 7.866, 9.866], [6.09, 0.646, 12.387], [1.475, 2.691, 11.357], [3.788, 9.513, 7.927], [1.086, 4.467, 7.835], [6.609, 2.054, 5.274], [2.963, 7.455, 5.957], [4.739, 7.221, 9.634], [4.731, 3.863, 5.649], [5.935, 8.769, 13.697], [4.703, 5.624, 9.441], [4.02, 1.155, 5.121], [2.849, 5.285, 11.609], [0.952, 9.092, 11.269], [6.007, 9.247, 10.638], [8.201, 5.135, 6.956], [9.337, 1.757, 5.526], [6.716, 5.608, 6.387], [0.171, 0.084, 13.354], [8.079, 3.522, 6.984], [2.84, 0.066, 7.158], [6.01, 0.874, 8.149], [6.032, 4.985, 10.14], [5.057, 2.26, 5.807], [9.622, 5.495, 6.186], [9.585, 10.443, 14.535], [6.22, 1.816, 11.263], [3.342, 8.028, 7.434], [1.396, 0.926, 5.079], [5.08, 5.308, 6.374], [0.549, 0.08, 11.781], [8.961, 7.92, 13.439], [7.493, 1.018, 7.47], [1.797, 1.141, 11.729], [4.109, 5.671, 12.583], [1.676, 6.366, 5.974], [3.391, 5.022, 10.13], [7.18, 8.296, 11.164], [9.775, 2.849, 9.247], [4.261, 6.503, 5.576], [3.577, 9.54, 9.546], [2.64, 7.617, 14.019], [0.707, 5.04, 6.323], [8.899, 6.504, 9.758], [0.707, 1.94, 7.351], [10.397, 2.978, 11.7], [5.08, 1.998, 7.42], [8.19, 8.863, 12.309], [9.082, 4.699, 22.382], [4.781, 0.556, 17.616], [3.414, 4.021, 14.544], [3.83, 2.112, 23.487], [7.33, 2.113, 23.49], [5.222, 3.625, 17.435], [5.579, 6.061, 23.862], [4.34, 7.73, 20.006], [1.982, 1.305, 18.932], [4.345, 8.217, 15.596], [1.841, 4.144, 19.927], [0.341, 8.899, 19.832], [0.326, 8.836, 22.106], [9.083, 3.257, 23.912], [3.83, 8.835, 22.103], [7.809, 4.512, 18.281], [2.39, 1.825, 15.879], [3.834, 6.113, 21.904], [1.963, 6.691, 16.57], [8.853, 9.658, 20.291], [7.324, 8.834, 22.104], [9.075, 9.948, 22.389], [7.328, 6.115, 21.904], [9.076, 0.813, 23.862], [3.644, 6.059, 19.087], [1.736, 5.773, 18.264], [5.578, 9.951, 22.392], [7.334, 3.585, 22.096], [2.079, 3.254, 23.905], [0.649, 2.511, 19.823], [8.097, 2.148, 16.644], [6.012, 2.001, 16.73], [9.137, 2.0, 19.912], [0.33, 6.115, 21.902], [5.583, 4.701, 22.381], [5.579, 0.816, 23.868], [0.327, 7.358, 23.492], [6.903, 1.76, 18.735], [3.828, 7.359, 23.492], [8.909, 7.413, 19.292], [9.074, 8.503, 23.916], [6.259, 7.43, 19.694], [9.357, 3.802, 16.557], [1.134, 7.249, 19.378], [7.367, 3.284, 19.885], [0.328, 2.112, 23.486], [2.078, 6.059, 23.858], [3.832, 3.583, 22.094], [2.078, 0.812, 23.859], [0.326, 0.864, 21.903], [5.727, 4.436, 20.243], [8.733, 0.909, 18.21], [7.325, 7.359, 23.493], [10.442, 2.389, 17.868], [1.259, 0.704, 17.007], [2.078, 9.946, 22.387], [5.579, 9.13, 16.959], [4.128, 3.985, 18.99], [5.354, 9.748, 20.326], [7.995, 4.899, 15.72], [4.352, 2.233, 19.76], [2.192, 9.632, 20.292], [3.836, 0.864, 21.905], [2.078, 8.502, 23.915], [3.895, 0.411, 19.462], [6.038, 0.128, 15.544], [7.326, 0.865, 21.906], [0.33, 3.584, 22.092], [5.575, 8.506, 23.921], [2.082, 4.698, 22.381], [9.079, 6.061, 23.86], [5.581, 3.259, 23.907], [2.24, 3.545, 15.733], [8.917, 5.697, 18.985], [5.116, 2.856, 11.951], [6.583, 10.409, 13.864], [5.47, 5.93, 14.57], [9.126, 4.582, 20.329], [10.426, 10.143, 18.354], [2.258, 3.87, 12.12], [7.366, 9.645, 18.139], [4.502, 7.482, 13.566], [4.098, 8.71, 18.328], [5.112, 3.94, 13.585], [10.21, 7.278, 12.676], [7.056, 6.298, 15.336], [9.362, 8.838, 14.707], [0.525, 3.895, 15.487], [2.57, 8.041, 15.731], [7.534, 8.626, 19.607], [5.836, 2.793, 14.805], [8.018, 6.777, 13.971], [1.936, 9.509, 16.326], [10.222, 5.286, 17.856], [6.781, 7.517, 16.539], [2.598, 4.101, 17.392], [10.04, 0.582, 15.934]]}, "structure_after_r2SCAN": {"cell_angstrom": [10.5, 10.5, 29.0], "elements": "O O Si O O O O O O Si Si O Si Si Si O O O Si O O O Si O O O Si Si O O Si O O O Si O Si O O Si O O O O O Si O Si O Si Si O O Si Si Si O O O O O Si O O O O Si Si O O O O Hf O O Hf Hf O O Hf O O O Hf O O O O O O O O O Hf O O O Hf Hf O O Hf O Hf O O Hf O Hf O Hf O O O Hf O Hf Hf O O O O O Hf Hf O Hf Hf Hf Hf O O O O O O Hf O O O O Hf O O Ge Ge O Ge O O O O O Ta O Ta O Ge O O Ge Ge O O O O O O O", "tags": "0111101110000010111110111110000101101110001000100110001101101110110101012112212111112221121122221122211112222121211112222211211211111122112222221111111111111111111111111", "positions_angstrom": [[4.499, 5.243, 7.903], [1.833, 2.776, 9.744], [7.056, 5.328, 11.385], [6.566, 6.863, 11.77], [4.103, 8.274, 11.967], [5.368, 9.921, 7.733], [6.913, 4.447, 12.694], [9.934, 0.567, 10.796], [8.606, 5.442, 10.936], [0.792, 3.009, 8.554], [7.914, 2.068, 6.28], [8.447, 5.785, 8.413], [2.76, 0.124, 5.539], [0.438, 2.083, 5.769], [9.418, 2.136, 10.698], [2.792, 8.955, 5.126], [2.058, 6.482, 11.481], [10.576, 6.856, 9.904], [0.792, 7.427, 11.266], [7.854, 2.251, 11.097], [8.378, 0.43, 14.028], [0.823, 3.657, 5.384], [4.609, 8.532, 10.457], [5.936, 1.216, 9.751], [8.192, 7.834, 9.89], [6.239, 0.515, 12.395], [1.542, 2.645, 11.349], [3.788, 9.513, 7.927], [1.086, 4.467, 7.835], [6.609, 2.054, 5.274], [2.963, 7.455, 5.957], [4.77, 7.136, 9.665], [4.731, 3.863, 5.649], [6.123, 8.623, 13.692], [4.789, 5.543, 9.443], [4.02, 1.155, 5.121], [2.982, 5.19, 11.619], [1.094, 9.021, 11.153], [6.115, 9.147, 10.606], [8.201, 5.135, 6.956], [9.337, 1.757, 5.526], [6.716, 5.608, 6.387], [0.341, -0.055, 13.279], [8.079, 3.522, 6.984], [2.84, 0.066, 7.158], [6.01, 0.874, 8.149], [6.159, 4.923, 10.077], [5.057, 2.26, 5.807], [9.622, 5.495, 6.186], [9.79, 10.289, 14.486], [6.31, 1.696, 11.276], [3.342, 8.028, 7.434], [1.396, 0.926, 5.079], [5.08, 5.308, 6.374], [0.686, -0.003, 11.701], [9.134, 7.783, 13.387], [7.493, 1.018, 7.47], [1.905, 1.09, 11.663], [4.247, 5.557, 12.592], [1.676, 6.366, 5.974], [3.548, 4.845, 10.166], [7.292, 8.214, 11.162], [9.795, 2.827, 9.261], [4.261, 6.503, 5.576], [3.644, 9.481, 9.561], [2.812, 7.448, 14.028], [0.707, 5.04, 6.323], [9.024, 6.454, 9.732], [0.707, 1.94, 7.351], [10.462, 2.882, 11.714], [5.08, 1.998, 7.42], [8.306, 8.756, 12.32], [9.355, 4.426, 22.406], [5.024, 0.349, 17.634], [3.601, 3.871, 14.545], [4.103, 1.839, 23.511], [7.603, 1.84, 23.513], [5.474, 3.439, 17.435], [5.852, 5.788, 23.886], [4.575, 7.546, 20.014], [2.178, 1.054, 18.953], [4.546, 8.056, 15.576], [2.096, 3.92, 19.943], [0.625, 8.7, 19.829], [0.599, 8.563, 22.13], [9.356, 2.984, 23.935], [4.103, 8.562, 22.127], [8.106, 4.158, 18.282], [2.655, 1.617, 15.9], [4.107, 5.84, 21.928], [2.22, 6.481, 16.593], [9.125, 9.308, 20.314], [7.597, 8.561, 22.128], [9.348, 9.675, 22.413], [7.601, 5.842, 21.928], [9.349, 0.54, 23.886], [3.877, 5.853, 19.12], [1.99, 5.551, 18.282], [5.851, 9.678, 22.416], [7.608, 3.312, 22.12], [2.352, 2.981, 23.929], [0.876, 2.306, 19.793], [8.313, 1.912, 16.618], [6.239, 1.812, 16.734], [9.384, 1.7, 19.916], [0.604, 5.842, 21.926], [5.856, 4.428, 22.404], [5.852, 0.543, 23.892], [0.6, 7.085, 23.516], [7.138, 1.511, 18.729], [4.102, 7.086, 23.516], [9.134, 7.094, 19.163], [9.347, 8.23, 23.94], [6.495, 7.218, 19.728], [9.57, 3.564, 16.516], [1.326, 7.022, 19.374], [7.639, 2.988, 19.92], [0.602, 1.839, 23.51], [2.351, 5.786, 23.882], [4.106, 3.31, 22.118], [2.351, 0.54, 23.883], [0.599, 0.591, 21.926], [6.018, 4.162, 20.256], [8.96, 0.67, 18.184], [7.598, 7.086, 23.517], [10.657, 2.164, 17.852], [1.477, 0.504, 16.996], [2.351, 9.673, 22.411], [5.794, 8.942, 16.941], [4.408, 3.809, 19.0], [5.544, 9.529, 20.348], [8.224, 4.737, 15.732], [4.514, 2.042, 19.763], [2.49, 9.364, 20.303], [4.109, 0.591, 21.929], [2.351, 8.229, 23.939], [4.134, 0.213, 19.48], [6.24, -0.034, 15.534], [7.599, 0.592, 21.929], [0.604, 3.311, 22.116], [5.848, 8.233, 23.945], [2.355, 4.425, 22.404], [9.352, 5.788, 23.884], [5.854, 2.986, 23.931], [2.466, 3.336, 15.745], [9.193, 5.375, 18.964], [5.225, 2.728, 11.98], [6.774, 10.262, 13.85], [5.694, 5.78, 14.545], [9.416, 4.302, 20.341], [10.646, 9.911, 18.335], [2.313, 3.813, 12.143], [7.62, 9.404, 18.135], [4.677, 7.353, 13.546], [4.359, 8.467, 18.306], [5.303, 3.813, 13.608], [10.374, 7.196, 12.568], [7.292, 6.13, 15.301], [9.565, 8.685, 14.657], [0.756, 3.661, 15.477], [2.78, 7.841, 15.743], [7.842, 8.309, 19.528], [6.063, 2.666, 14.802], [8.249, 6.594, 13.923], [2.161, 9.303, 16.361], [10.498, 4.999, 17.845], [7.018, 7.35, 16.496], [2.836, 3.879, 17.404], [10.291, 0.408, 15.879]]}, "run_times": ["melt and quench of 2 cells with the learned potential PET-MAD, 64 runs (169 atoms): 2,138 to 6,758 s each on 4 vCPUs (AMD EPYC, Intel Xeon).", "r²SCAN relaxation, 127 runs (169 atoms): 109 to 902 s each on 16 vCPUs (AMD EPYC, Intel Xeon).", "HSE06 single point, 4 runs (169 atoms): 449 to 876 s each on 16 vCPUs (AMD EPYC, Intel Xeon)."]}